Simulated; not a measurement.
{"formula": "K2Ti(IO3)6", "space_group": "R-3", "property": "phonon spectrum", "method": {"name": "harmonic phonons by finite displacements in r²SCAN", "program": "The DFT code for the forces and phonopy 4.13 for the interpolation, with our own scripts for the force constants and sums", "known_error": "In our tests of r²SCAN on insulators without moments, the highest optical frequency at Γ, without any longitudinal shift, was typically 1.3% from the measured one (91 crystals) and the entropy at 298 K 1.2% (62), with nine in ten within about 6 and 4%, but one soft polar mode was 30% too low."}, "notes": ["The force constants are from frozen waves at 4 distinct wavevectors, on a superlattice that is at least 15 Å across.", "The LO–TO splitting is from Born charges and ε∞ found by perturbation theory with r²SCAN.", "The sums over the modes are given whether or not the crystal survives to each temperature, and leave out anharmonicity and thermal expansion.", "An instability between the calculated wavevectors could be missed, as could a weak one to a uniform strain.", "The Debye temperature is that of a Debye spectrum with the same mean frequency, and can lie far from the usual one, which rests on the sound waves.", "The dispersion's lines are in the reciprocal axes of the conventional cell, and run from Γ up to the wave that doubles the primitive cell. A point with * is interpolated, which is least sure for the lowest branches, and can make a real mode imaginary. At ζ = 0 the longitudinal modes have their shift for that direction.", "Wavevectors q are in the reciprocal axes of the conventional cell.", "The values leave out spin–orbit coupling.", "The remaining notes are on the crystal's structure and ground state.", "In a wide-gap oxide of Ti, V, Nb, Ta, Mo or W, the gap in r²SCAN is typically 0 to 15% below the measured edge of absorption, by our tests."], "values": {"has_imaginary_modes": false, "highest_frequency_cm-1": 841, "optical_frequencies_at_gamma_cm-1": [54, 70, 70, 71, 81, 81, 89, 89, 91, 97, 109, 110, 113, 113, 122, 123, 123, 127, 127, 127, 127, 140, 143, 162, 163, 163, 174, 174, 195, 196, 196, 220, 225, 225, 240, 240, 258, 265, 265, 284, 301, 301, 316, 316, 316, 329, 329, 349, 355, 355, 356, 375, 375, 388, 421, 421, 429, 436, 436, 450, 620, 620, 637, 637, 646, 731, 733, 745, 745, 750, 754, 754, 789, 789, 798, 818, 818, 838], "frequencies_at_zone_boundary_cm-1": {"q = (1/2, 0, 1/2)": [37, 41, 48, 55, 62, 68, 73, 81, 86, 88, 90, 95, 96, 101, 103, 109, 112, 114, 117, 121, 128, 128, 138, 140, 141, 150, 154, 156, 168, 185, 185, 188, 195, 198, 217, 219, 221, 237, 249, 258, 262, 275, 281, 292, 302, 316, 321, 324, 334, 345, 347, 354, 362, 368, 374, 377, 380, 418, 424, 437, 438, 445, 460, 593, 632, 644, 659, 670, 734, 739, 744, 751, 753, 763, 783, 790, 797, 806, 817, 822, 839], "q = (0, 1/2, 1)": [49, 50, 58, 60, 63, 65, 79, 80, 81, 85, 91, 95, 95, 102, 103, 108, 113, 114, 120, 122, 126, 130, 132, 133, 137, 141, 157, 160, 165, 179, 182, 192, 197, 197, 213, 216, 220, 240, 245, 247, 270, 276, 280, 283, 300, 317, 324, 328, 337, 344, 348, 353, 368, 374, 376, 379, 382, 407, 427, 438, 438, 452, 461, 586, 632, 636, 670, 670, 730, 733, 745, 752, 763, 763, 783, 786, 796, 808, 811, 822, 839], "q = (0, 0, 3/2)": [49, 49, 66, 66, 68, 71, 71, 74, 89, 89, 90, 95, 95, 96, 107, 107, 108, 108, 117, 118, 120, 124, 135, 135, 140, 140, 158, 158, 173, 174, 184, 187, 187, 195, 216, 216, 227, 237, 237, 262, 263, 263, 265, 290, 290, 331, 336, 336, 343, 350, 350, 350, 367, 367, 381, 381, 384, 413, 413, 437, 444, 452, 452, 593, 593, 657, 657, 680, 742, 742, 742, 747, 747, 776, 788, 788, 799, 806, 806, 816, 839]}, "dispersion_cm-1": {"(ζ, 0, 0)": {"ζ = 0": [0, 0, 0, 54, 70, 70, 71, 81, 89, 89, 91, 91, 97, 109, 110, 113, 118, 122, 123, 123, 127, 127, 127, 131, 140, 143, 162, 163, 174, 174, 184, 195, 196, 197, 220, 225, 225, 239, 248, 258, 265, 265, 284, 301, 316, 316, 316, 329, 329, 349, 355, 355, 356, 356, 375, 380, 388, 421, 421, 429, 436, 450, 460, 620, 637, 637, 646, 719, 731, 733, 745, 750, 754, 754, 766, 789, 798, 802, 818, 818, 838], "ζ = 3/4*": [42, 50, 52, 62, 65, 68, 74, 78, 85, 86, 92, 95, 97, 101, 105, 107, 109, 114, 116, 120, 123, 131, 134, 138, 138, 150, 154, 162, 168, 172, 176, 190, 195, 199, 209, 216, 231, 241, 243, 256, 261, 266, 282, 289, 294, 320, 329, 332, 337, 346, 351, 353, 358, 367, 379, 381, 384, 414, 418, 436, 449, 451, 458, 594, 610, 653, 661, 675, 731, 733, 743, 754, 758, 765, 781, 789, 798, 807, 813, 820, 840], "ζ = 3/2": [49, 50, 58, 60, 63, 65, 79, 80, 81, 85, 91, 95, 95, 102, 103, 108, 113, 114, 120, 122, 126, 130, 132, 133, 137, 141, 157, 160, 165, 179, 182, 192, 197, 197, 213, 216, 220, 240, 245, 247, 270, 276, 280, 283, 300, 317, 324, 328, 337, 344, 348, 353, 368, 374, 376, 379, 382, 407, 427, 438, 438, 452, 461, 586, 632, 636, 670, 670, 730, 733, 745, 752, 763, 763, 783, 786, 796, 808, 811, 822, 839]}, "(ζ, ζ, 0)": {"ζ = 0": [0, 0, 0, 54, 70, 70, 71, 81, 89, 89, 91, 91, 97, 109, 110, 113, 118, 122, 123, 123, 127, 127, 127, 131, 140, 143, 162, 163, 174, 174, 184, 195, 196, 197, 220, 225, 225, 239, 248, 258, 265, 265, 284, 301, 316, 316, 316, 329, 329, 349, 355, 355, 356, 356, 375, 380, 388, 421, 421, 429, 436, 450, 460, 620, 637, 637, 646, 719, 731, 733, 745, 750, 754, 754, 766, 789, 798, 802, 818, 818, 838], "ζ = 1/3*": [36, 38, 52, 60, 67, 70, 76, 78, 83, 85, 90, 91, 100, 101, 104, 107, 112, 116, 117, 120, 128, 130, 132, 136, 139, 147, 154, 162, 167, 178, 183, 194, 195, 201, 207, 218, 225, 240, 247, 253, 261, 271, 286, 290, 300, 318, 320, 327, 336, 346, 349, 353, 364, 372, 377, 380, 382, 411, 426, 434, 442, 451, 460, 592, 632, 638, 664, 682, 730, 734, 745, 752, 760, 762, 777, 792, 794, 804, 816, 821, 840], "ζ = 1/2": [49, 50, 58, 60, 63, 65, 79, 80, 81, 85, 91, 95, 95, 102, 103, 108, 113, 114, 120, 122, 126, 130, 132, 133, 137, 141, 157, 160, 165, 179, 182, 192, 197, 197, 213, 216, 220, 240, 245, 247, 270, 276, 280, 283, 300, 317, 324, 328, 337, 344, 348, 353, 368, 374, 376, 379, 382, 407, 427, 438, 438, 452, 461, 586, 632, 636, 670, 670, 730, 733, 745, 752, 763, 763, 783, 786, 796, 808, 811, 822, 839]}, "(0, 0, ζ)": {"ζ = 0": [0, 0, 0, 54, 70, 70, 81, 81, 87, 89, 89, 97, 107, 109, 110, 113, 113, 123, 123, 126, 127, 127, 127, 127, 140, 151, 162, 163, 163, 174, 174, 195, 196, 196, 221, 225, 225, 239, 239, 258, 265, 265, 287, 301, 301, 316, 316, 328, 329, 329, 349, 355, 355, 356, 375, 375, 402, 421, 421, 429, 436, 436, 473, 620, 620, 637, 637, 653, 733, 745, 745, 750, 754, 754, 789, 789, 798, 818, 818, 830, 838], "ζ = 3/4*": [42, 42, 54, 63, 63, 64, 74, 74, 78, 94, 94, 94, 100, 100, 102, 107, 112, 112, 124, 126, 126, 134, 134, 136, 148, 148, 150, 164, 167, 167, 170, 191, 191, 199, 212, 212, 236, 244, 244, 252, 269, 269, 278, 290, 290, 321, 328, 328, 337, 337, 347, 355, 362, 362, 377, 377, 390, 417, 417, 432, 452, 452, 458, 606, 606, 653, 653, 665, 732, 732, 742, 757, 759, 759, 787, 787, 798, 812, 812, 822, 841], "ζ = 3/2": [49, 49, 66, 66, 68, 71, 71, 74, 89, 89, 90, 95, 95, 96, 107, 107, 108, 108, 117, 118, 120, 124, 135, 135, 140, 140, 158, 158, 173, 174, 184, 187, 187, 195, 216, 216, 227, 237, 237, 262, 263, 263, 265, 290, 290, 331, 336, 336, 343, 350, 350, 350, 367, 367, 381, 381, 384, 413, 413, 437, 444, 452, 452, 593, 593, 657, 657, 680, 742, 742, 742, 747, 747, 776, 788, 788, 799, 806, 806, 816, 839]}}, "density_of_states": {"bin_width_cm-1": 50, "percent_of_modes": [3, 14, 16, 10, 7, 7, 8, 8, 6, 2, 0, 1, 2, 3, 4, 7, 5]}, "mean_frequency_cm-1": 332, "mean_frequency_by_element_cm-1": {"K": 112, "Ti": 301, "I": 192, "O": 406}, "debye_temperature_of_the_mean_frequency_K": 638, "widest_gap_cm-1": 113, "branch_groups": [{"branches": 63, "range_cm-1": [0, 473], "kinetic_energy_percent": {"O": 60, "I": 26}}, {"branches": 5, "range_cm-1": [586, 719], "kinetic_energy_percent": {"O": 93}}, {"branches": 12, "range_cm-1": [730, 830], "kinetic_energy_percent": {"O": 89, "I": 11}}, {"branches": 1, "range_cm-1": [838, 841], "kinetic_energy_percent": {"O": 95}}], "zero_point_energy_meV_per_atom": 61.8, "vibrational_free_energy_meV_per_atom": {"50 K": 61, "100 K": 59, "200 K": 46, "298 K": 24, "600 K": -77, "1000 K": -267}, "vibrational_entropy_J_per_K_mol_atoms": {"50 K": 2.7, "100 K": 7.9, "200 K": 17.1, "298 K": 24.2, "600 K": 39.3, "1000 K": 51.4}, "isochoric_heat_capacity_J_per_K_mol_atoms": {"50 K": 5.0, "100 K": 10.2, "200 K": 16.3, "298 K": 19.5, "600 K": 23.1, "1000 K": 24.2}, "isochoric_specific_heat_at_298_K_J_per_g_K": 0.448, "mean_on_site_force_constant_N_per_m": {"K": 32, "Ti": 311, "I": 576, "O": 210}, "rms_displacement_along_one_axis_at_298_K_Å": {"K": 0.144, "Ti": 0.102, "I": 0.098, "O": 0.127}, "rms_displacement_along_one_axis_at_0_K_Å": {"K": 0.065, "Ti": 0.043, "I": 0.037, "O": 0.066}, "rms_displacement_by_axis_at_298_K_Å": {"K": {"c": 0.15, "perpendicular to c": 0.14}, "Ti": {"c": 0.106, "perpendicular to c": 0.099}, "I": {"c": 0.097, "perpendicular to c": 0.098}, "O": {"c": 0.126, "perpendicular to c": 0.128}}}, "structure": {"cell": {"a": 11.293, "c": 11.373}, "sites": [["K", "6c", 0, 0, 0.3243], ["Ti", "3a", 0, 0, 0], ["I", "18f", 0.0152, 0.4014, 0.7768], ["O", "18f", 0.0513, 0.5737, 0.3601], ["O", "18f", 0.0688, 0.5448, 0.1186], ["O", "18f", 0.0637, 0.1578, 0.1044]], "relaxed_in": "r²SCAN", "starting_structure": "a measured one from the Crystallography Open Database"}, "ground_state": {"method": "r²SCAN", "program": "dft", "energy_above_hull_meV_per_atom": 0, "magnetic_order": "none"}, "notes_on_the_results": {"notes": ["The optical frequencies at Γ are without the shift of the longitudinal modes, which takes none above the highest.", "The zone's boundary is listed only where a wave doubles the cell. The softest mode there has 62% of its kinetic energy on I and 24% on O, and moves the atoms mostly perpendicular to c."]}, "run_times": {"this_property": ["r²SCAN single point (27 atoms, 4×4×4 k-mesh): 26 s on 4 vCPUs (AMD EPYC).", "r²SCAN single point, 127 runs: from 18 s (27 atoms, 4×4×4 k-mesh) to 59 s (54 atoms, 32 k-points) on 16 vCPUs (AMD EPYC), summing to 81 min.", "r²SCAN DFPT permittivity and Born charges with their ground state (27 atoms, 3×3×3 k-mesh, further k-points of its own for the field's response): 16 s on 16 vCPUs (AMD EPYC).", "phonopy, phonon spectrum and thermal properties from given force constants (27 atoms): 8 s on 4 vCPUs (AMD EPYC).", "phonopy, phonon density of states from given force constants (27 atoms): 4 s on 4 vCPUs (AMD EPYC).", "phonopy, phonon dispersion from given force constants (27 atoms): 2 s on 4 vCPUs (AMD EPYC).", "Together these used 22 vCPU-hours."]}}